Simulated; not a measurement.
{"material": "amorphous Ge₁₉Se₈₁", "family": "selector and phase-change alloys", "design": {"base": "Se", "second": "Ge", "second_percent": 19, "third": null, "third_percent": 0, "fourth": null, "fourth_percent": 0}, "nominal_atomic_percent": {"Ge": 19.0, "Se": 81.0}, "method": "One cell of this glass, which learned potentials quenched from the melt and DFT then relaxed. One cell's values scatter about the glass's. The melts were cooled under a load, which was chosen to bring six trial glasses near their measured densities. So fast a quench leaves more disorder than a real glass has, and the composition may really crystallise or unmix. VASP then calculated the cells in r²SCAN+rVV10 at one k-point, without spin. A cell counts as relaxed if no force is over 0.15 eV/Å. A learned potential proposes how the ions follow a strain or a field, and directions in which it slides are pinned. That can leave one cell's modulus a fifth too high. The moduli are Voigt's averages, an upper bound. Neighbours are counted within 0.4 Å of the sum of their covalent radii but not across four-membered rings, and their means are over the atoms. The mean bond length averages each kind of bond's median. The formation energy is from the elements' crystals and molecules, whose runs had their own cutoff and k-meshes, with no correction. The electrons' responses are plain r²SCAN's. The spectrum is of independent electrons on a finer mesh, with the empty bands raised by HSE06's shift. Tauc's line is fitted where α is 100,000 to 400,000 per cm. The index is at 1550 nm, from that spectrum alone. The index leaves out the defects' absorption, below the Tauc gap or under 0.25 eV in r²SCAN. A nearly gapless cell's index can be a fifth from the others'.", "check_against_measurements": {"summary": "Against measurements on chalcogenide films and glasses, this method's mean error, and its root-mean-square error in a change, were: density 3% low and 4% (32 cases, and 1 with no value); Young's modulus 14% low and 20% (32 cases); index 7% high and 11% (18 cases); dielectric constant κ 4% high and 24% (8 cases, and 2 with no value); Tauc gap 22% low and 29% (27 cases). Over amorphous materials of all sorts, they were 1% high and 2% for 50 bond lengths, and 1% high and 13% for 53 coordination numbers. Between like materials the Tauc gap did no better than predicting no change. There were too few cases to judge dielectric constant κ. No formation energy or thermal conductivity was compared.", "properties": {"density": {"bar": "met", "least_change_taken_as_resolved": "10%"}, "Young's modulus": {"bar": "missed, with an error in a change of 20%, against a bar of 13% and 44% for predicting no change", "least_change_taken_as_resolved": "22%"}, "refractive index": {"bar": "missed, with an error in a change of 11%, against a bar of 3.5% and 22% for predicting no change", "least_change_taken_as_resolved": "13%"}, "mean bond length": {"bar": "missed, with an error in a change of 2.7% among films, against a bar of 2% and 22% for predicting no change", "least_change_taken_as_resolved": "4%"}, "mean coordination number": {"bar": "missed, with an error in a change of 13% (15% among films), against a bar of 10% and 69% for predicting no change", "least_change_taken_as_resolved": "17%"}}, "failed": {"Tauc gap, between like materials": "an error in a change of 29%, against a bar of 9% and 24% for predicting no change"}}, "atoms_in_the_cell": {"Ge": 19, "Se": 81}, "density_g_per_cm3": 4.232, "youngs_modulus_gpa": 13.175, "mean_coordination": 2.38, "mean_bond_length_angstrom": 2.376, "formation_energy_ev_per_atom": -0.084, "static_dielectric_constant": 8.01, "refractive_index": 2.514, "tauc_gap_ev": 1.781, "bulk_modulus_gpa": 11.343, "shear_modulus_gpa": 5.042, "electronic_dielectric_constant": 6.344, "hse06_gap_between_levels_at_gamma_ev": 2.087, "failures": [], "structure_from_the_learned_potential": {"cubic_cell_side_angstrom": 14.503, "positions_angstrom": {"Ge": [[4.852, 2.996, 0.24], [11.676, 11.53, 1.756], [4.875, 1.697, 9.901], [6.021, 3.466, 6.928], [3.402, 12.671, 4.042], [11.593, 12.466, 12.728], [1.406, 8.416, 12.64], [9.644, 13.796, 1.746], [6.09, 10.224, 9.559], [6.861, 13.225, 9.123], [8.754, 4.893, 5.049], [8.786, 8.269, 5.968], [2.889, 1.657, 12.798], [0.307, 5.758, 8.494], [12.799, 2.741, 8.908], [13.231, 0.241, 6.427], [13.413, 5.33, 0.791], [6.781, 9.779, 13.253], [1.4, 6.218, 5.315]], "Se": [[12.004, 3.365, 6.717], [10.489, 9.356, 7.185], [8.408, 0.458, 3.397], [9.206, 12.821, 12.897], [10.908, 4.599, 4.139], [13.133, 12.404, 6.054], [2.519, 9.524, 5.422], [13.873, 0.63, 8.675], [1.84, 4.689, 7.069], [9.896, 14.48, 9.387], [14.417, 4.083, 10.086], [8.151, 5.12, 11.619], [11.131, 1.242, 6.062], [12.207, 0.266, 12.795], [0.94, 0.935, 13.938], [4.855, 0.813, 13.808], [12.071, 7.056, 1.671], [8.98, 6.146, 7.035], [6.587, 4.787, 8.796], [6.582, 9.184, 6.113], [5.368, 2.568, 3.78], [4.938, 12.006, 8.416], [4.908, 1.446, 7.538], [13.852, 5.505, 12.968], [3.632, 3.065, 2.286], [0.072, 1.157, 4.692], [13.354, 10.23, 9.854], [6.298, 14.242, 2.657], [11.976, 13.849, 2.226], [9.181, 9.499, 13.112], [10.245, 4.454, 1.843], [1.062, 5.126, 1.749], [12.638, 10.06, 3.387], [8.116, 11.37, 9.957], [2.545, 7.113, 10.999], [4.39, 11.088, 0.798], [9.603, 8.45, 11.057], [13.606, 7.799, 12.673], [2.337, 7.884, 0.265], [6.009, 8.299, 8.191], [13.84, 8.665, 1.978], [7.395, 5.544, 13.836], [9.304, 11.447, 1.818], [3.293, 3.989, 13.225], [5.3, 9.108, 11.513], [12.127, 3.319, 1.061], [6.292, 11.945, 14.094], [2.22, 10.681, 3.393], [9.112, 7.966, 3.62], [10.202, 6.244, 11.558], [1.335, 10.824, 12.47], [14.381, 14.471, 12.028], [6.119, 8.376, 0.615], [12.635, 10.892, 14.171], [2.905, 14.18, 2.295], [11.348, 3.01, 10.774], [5.796, 12.531, 4.27], [10.922, 12.392, 5.234], [9.146, 0.304, 14.123], [2.122, 1.116, 5.785], [3.376, 7.446, 4.752], [4.885, 4.518, 5.144], [7.174, 3.527, 0.49], [2.652, 1.115, 10.511], [0.52, 11.508, 8.896], [11.669, 11.775, 10.439], [14.359, 7.911, 6.113], [2.377, 11.259, 10.474], [6.416, 0.189, 10.94], [9.244, 1.955, 10.496], [2.624, 12.536, 0.551], [1.288, 7.844, 9.156], [0.537, 4.498, 3.93], [4.462, 6.979, 14.236], [5.075, 4.008, 10.46], [9.694, 11.572, 7.064], [8.026, 2.777, 5.827], [2.475, 13.332, 6.158], [8.331, 14.385, 7.63], [12.896, 6.419, 7.251], [7.508, 6.244, 3.512]]}}, "structure_relaxed_by_dft": {"cubic_cell_side_angstrom": 14.504, "positions_angstrom": {"Ge": [[4.766, 2.979, 0.396], [11.712, 11.489, 1.672], [4.908, 1.696, 9.916], [6.06, 3.475, 6.971], [3.368, 12.652, 4.012], [11.581, 12.466, 12.657], [1.389, 8.319, 12.672], [9.614, 13.742, 1.704], [6.089, 10.278, 9.57], [6.888, 13.278, 9.098], [8.74, 4.968, 5.1], [8.794, 8.33, 6.042], [2.892, 1.693, 12.799], [0.344, 5.785, 8.518], [12.908, 2.749, 8.799], [13.266, 0.267, 6.312], [13.257, 5.29, 0.791], [6.766, 9.799, 13.244], [1.387, 6.303, 5.334]], "Se": [[12.131, 3.405, 6.615], [10.521, 9.399, 7.242], [8.395, 0.398, 3.386], [9.2, 12.918, 12.81], [10.869, 4.711, 4.106], [13.181, 12.428, 5.921], [2.482, 9.589, 5.438], [13.948, 0.622, 8.562], [1.826, 4.702, 7.039], [9.966, 14.411, 9.28], [14.492, 4.065, 10.074], [8.253, 4.821, 11.845], [11.174, 1.298, 5.977], [12.271, 0.24, 12.488], [0.887, 1.025, 13.887], [4.839, 0.834, 13.851], [12.006, 7.133, 1.562], [9.026, 6.204, 7.1], [6.69, 4.715, 8.883], [6.589, 9.233, 6.147], [5.349, 2.563, 3.839], [4.944, 12.052, 8.425], [4.944, 1.44, 7.544], [13.841, 5.386, 12.987], [3.513, 3.016, 2.426], [0.123, 1.144, 4.563], [13.373, 10.138, 9.86], [6.246, 14.279, 2.628], [11.968, 13.823, 2.129], [9.159, 9.528, 13.072], [10.065, 4.688, 1.859], [0.902, 5.021, 1.745], [12.696, 10.049, 3.311], [8.13, 11.418, 9.939], [2.583, 7.014, 11.081], [4.447, 11.1, 0.807], [9.53, 8.24, 11.147], [13.588, 7.676, 12.617], [2.306, 7.931, 0.337], [5.981, 8.343, 8.215], [13.891, 8.61, 1.926], [7.27, 5.443, 13.919], [9.321, 11.383, 1.722], [3.284, 4.009, 13.339], [5.254, 9.174, 11.521], [11.79, 3.39, 0.966], [6.345, 11.978, 14.121], [2.242, 10.646, 3.332], [9.098, 8.064, 3.68], [10.197, 6.138, 11.901], [1.311, 10.731, 12.455], [0.004, 14.289, 12.05], [6.119, 8.375, 0.598], [12.684, 10.895, 14.081], [2.911, 14.175, 2.252], [11.454, 3.057, 10.639], [5.76, 12.599, 4.29], [10.958, 12.398, 5.163], [9.105, 0.333, 14.143], [2.145, 1.082, 5.706], [3.389, 7.511, 4.816], [4.927, 4.551, 5.18], [7.011, 3.637, 0.892], [2.673, 1.114, 10.52], [0.502, 11.442, 8.884], [11.623, 11.624, 10.4], [14.389, 8.005, 6.203], [2.377, 11.236, 10.494], [6.501, 0.237, 10.948], [9.387, 1.859, 10.474], [2.615, 12.492, 0.557], [1.422, 7.83, 9.198], [0.491, 4.556, 3.995], [4.404, 6.977, 14.292], [5.044, 4.013, 10.425], [9.737, 11.619, 7.034], [8.062, 2.816, 5.846], [2.419, 13.284, 6.121], [8.358, 14.424, 7.57], [12.915, 6.466, 7.301], [7.474, 6.354, 3.601]]}}, "run_times": ["melt and quench on a learned NEP in LAMMPS, and an anneal on PET-MAD-S 1.6, 6 runs (100 atoms): 662 to 1,177 s each on 4 vCPUs (AMD EPYC, Intel Xeon).", "r²SCAN+rVV10 relaxation in VASP, 6 runs (100 atoms): 343 to 1,573 s each on 16 vCPUs (AMD EPYC, Intel Xeon).", "r²SCAN response to a field in VASP, 4 runs (100 atoms): 1,077 to 2,618 s each on 16 vCPUs (AMD EPYC, Intel Xeon).", "r²SCAN+rVV10 force constants in VASP, 4 runs (100 atoms): 422 to 824 s each on 16 vCPUs (AMD EPYC, Intel Xeon).", "r²SCAN+rVV10 elastic constants in VASP, 6 runs (100 atoms): 700 to 1,347 s each on 16 vCPUs (AMD EPYC, Intel Xeon).", "HSE06 levels in VASP, 4 runs (100 atoms): 149 to 388 s each on 16 vCPUs (AMD EPYC, Intel Xeon).", "r²SCAN optical spectrum in VASP, 4 runs (100 atoms): 370 to 726 s each on 16 vCPUs (AMD EPYC, Intel Xeon)."]}